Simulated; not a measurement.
{"formula": "La2Ni3RuSn4", "space_group": "P-4m2", "property": "Mössbauer parameters", "of": {"nucleus": "119Sn"}, "method": {"name": "r²SCAN", "program": "dft", "known_error": "In our tests its isomer shifts missed 27 measured ones by 0.12 mm/s on average, and its splittings were typically a quarter off, and too large for tin(II)."}, "notes": ["The parameters are for atoms at rest. Velocities are for the γ ray of 23.87 keV. The splitting has the sign of eQVzz, for the excited level's tabulated quadrupole moment Q of −132 mb (Stone, IAEA, INDC(NDS)-0833, 2021). A site's number counts its element's sites in the structure's order.", "The isomer shift is against CaSnO₃ or SnO₂, from the density at the nucleus by a straight line that is fitted to the measured shifts of 27 sites. How well it ranks similar crystals hasn't been tested.", "Spin–orbit coupling is left out, which can move the gradients at and beside Sn. In our tests it moved some heavy elements' by next to nothing, and Bi's in Bi₂Se₃ by over half."], "structure": {"cell": {"a": 4.434, "c": 10.49}, "sites": [["La", "2g", 0, 0.5, 0.2477], ["Ni", "1a", 0, 0, 0], ["Ni", "2g", 0, 0.5, 0.6261], ["Ru", "1b", 0.5, 0.5, 0], ["Sn", "1c", 0.5, 0.5, 0.5], ["Sn", "1d", 0, 0, 0.5], ["Sn", "2g", 0, 0.5, 0.8681]], "relaxed_in": "r²SCAN", "starting_structure": "a calculated one from the Alexandria database"}, "values": {"sites": {"Sn1": {"isomer_shift_mm_per_s": 1.7, "quadrupole_splitting_mm_per_s": 1.14, "Vzz_1e21_V_per_m2": -13.8, "asymmetry": 0, "Vzz_axis": "along c"}, "Sn2": {"isomer_shift_mm_per_s": 1.69, "quadrupole_splitting_mm_per_s": 1.15, "Vzz_1e21_V_per_m2": -13.9, "asymmetry": 0, "Vzz_axis": "along c"}, "Sn3": {"isomer_shift_mm_per_s": 1.68, "quadrupole_splitting_mm_per_s": -0.5, "Vzz_1e21_V_per_m2": 6.02, "asymmetry": 0.18, "Vzz_axis": "at right angles to c"}}, "mean_isomer_shift_mm_per_s": 1.69}, "ground_state": {"method": "r²SCAN", "program": "dft", "energy_above_hull_meV_per_atom": 36, "magnetic_order": "none"}, "notes_on_the_results": {"notes": ["By Löwdin's projections, Sn1's valence shell holds 1.39 s and 2.93 p electrons, of which the p orbital along the axis of Vzz holds 1.11 electrons, and the two across it 0.91 each on average; Sn2's valence shell holds 1.38 s and 2.92 p electrons, of which the p orbital along the axis of Vzz holds 1.11 electrons, and the two across it 0.90 each on average; Sn3's valence shell holds 1.37 s and 2.98 p electrons, of which the p orbital along the axis of Vzz holds 1.00 electrons, and the two across it 0.99 each on average. These counts move charge from anions to cations, so they compare only between sites with like neighbours, and to about 0.03 electron. In our tests such counts followed large changes of a gradient, but not always those of about 10%. In a few test crystals an s electron was worth about +3.6 mm/s of shift, and a p electron −0.4."]}, "run_times": {"this_property": ["r²SCAN single point with electric field gradients, 2 runs (10 atoms): 20 s (968 k-points) and 46 s (1,960 k-points) on 16 vCPUs (AMD EPYC).", "r²SCAN single point (10 atoms, 432 k-points): 62 s on 4 vCPUs (AMD EPYC).", "Together these used 22 vCPU-minutes."]}}